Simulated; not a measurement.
{"formula": "NaErMgCl6", "space_group": "P-31c", "property": "relaxed structure and formation energy", "method": {"name": "r²SCAN+rVV10", "program": "our DFT code"}, "notes": ["A learned potential took the relaxation's first steps, and DFT finished it. No distortion of lower symmetry was looked for, except any that an order of spins or orbitals brings, so the crystal may be unstable against one.", "The hull is built from a list of measured and predicted phases of these elements, in the same method. Most of those were relaxed by a learned potential and then loosely by DFT, which in a few left the potential's cell as it was.", "The formation energy is relative to bcc Na, hcp Er (taken without spin, though weak 5d moments would lower that metal by about 20 meV per atom in r²SCAN with 4f frozen), hcp Mg and Cl₂ molecules.", "Our list of phases has no other structure of this formula, so none was compared.", "Er is calculated as trivalent, with its 4f electrons held in the core, so their moment and levels are left out. Its PAW file is pslibrary's, regenerated with an added f projector that was set by agreement with VASP.", "Holding 4f in the core leaves false steps in formation energy from one lanthanide to the next. The energy above the hull mostly cancels these steps. A frozen 4f shell overstates the lanthanides' contraction. In our r²SCAN tests against measured cells, insulators' volumes were typically 2% too large with Pr or Nd and 1 to 2% too small with Dy to Tm, against 0.5% too large with Y, La or Lu.", "The gap in r²SCAN+rVV10 is usually too narrow, but the 4f levels that are left out, above all Pr's and Tb's, can really lie inside a wide gap, and make the real one narrower still."], "structure": {"cell": {"a": 6.535, "c": 12.042}, "sites": [["Na", "2b", 0, 0, 0], ["Er", "2c", "1/3", "2/3", 0.25], ["Mg", "2d", "2/3", "1/3", 0.25], ["Cl", "12i", 0.0122, 0.3601, 0.631]], "relaxed_in": "r²SCAN+rVV10", "before_relaxation": {"source": "a calculated one from the Alexandria database", "space_group": "P-31c", "cell": {"a": 6.65, "c": 12.53}, "sites": [["Na", "2b", 0, 0, 0], ["Er", "2c", "1/3", "2/3", 0.25], ["Mg", "2d", "2/3", "1/3", 0.25], ["Cl", "12i", 0.0111, 0.3643, 0.6346]]}}, "values": {"formation_energy_eV_per_atom": -2.428, "energy_above_hull_meV_per_atom": 0, "band_gap_eV": 5.73, "gap_is_direct": false, "least_direct_gap_eV": 5.81, "density_g_per_cm3": 3.19, "volume_Å3_per_atom": 24.74, "magnetic_order_without_4f_moments": "none", "dimensions_of_bonding": 3, "is_polar": false, "nearest_neighbours_Å": {"Mg–Cl": 2.5, "Er–Cl": 2.61, "Na–Cl": 2.8}, "neighbours": {"Na": "6 Cl at 2.80 Å [NaCl₆ octahedron]", "Er": "6 Cl at 2.61 Å [ErCl₆ octahedron, angles 83 to 93°]", "Mg": "6 Cl at 2.50 Å [MgCl₆ octahedron]", "Cl": "1 Mg at 2.50 Å, 1 Er at 2.61 Å and 1 Na at 2.80 Å"}, "shortest_distances_of_other_pairs_Å": {"Er–Mg": 3.77}, "lowest_mixture_of_other_formulas": [{"formula": "Na2ErCl5", "space_group": "Pnma", "share_of_atoms": 0.444, "formation_energy_eV_per_atom": -2.428, "structure_is_by_analogy": true}, {"formula": "MgCl2", "space_group": "R-3m", "share_of_atoms": 0.333, "formation_energy_eV_per_atom": -2.229, "structure_is_from": "the Materials Project"}, {"formula": "ErCl3", "space_group": "Cmcm", "share_of_atoms": 0.222, "formation_energy_eV_per_atom": -2.697, "structure_is_by_analogy": true}], "energy_above_that_mixture_meV_per_atom": -6}, "notes_on_the_results": {"notes": ["Through its 6 Cl, Na shares corners with 6 Er and 6 Mg. Through its 6 Cl, Er shares edges with 3 Mg, and corners with 6 Na. Through its 6 Cl, Mg shares edges with 3 Er, and corners with 6 Na.", "The ErCl₃ in the mixture lies 12 meV per atom below a measured form, which is in space group C2/m (COD 6000034).", "No moments survive from a start with parallel spins.", "The band gap is indirect, from Γ to a point near k = (0.67, −0.33, 0.2). The least direct gap lies at Γ. Here k is in the reciprocal axes of the conventional cell."], "on_the_method": {"known_error": "On compounds with a large volume per atom in our tests, it missed measured formation enthalpies by 0.06 eV per atom and volumes by 1.7% on average. Its competing phases and elements may have used any of our builds. Put on one zero, their energies agreed within 0.13 meV per atom in nine of ten, but about one magnetic run in fifty ended in another state."}}, "run_times": {"relaxation_and_ground_state": ["The learned potential PET-OMat, first guess at the structure, which DFT may not use (18 atoms): 8 s on 4 vCPUs (Intel Xeon).", "Our DFT code, r²SCAN+rVV10 single point (18 atoms, 32 k-points, spin-polarised): 20 s on 4 vCPUs (Intel Xeon).", "Our DFT code, r²SCAN+rVV10 single point (18 atoms, 108 k-points): 7 s on 16 vCPUs (Intel Xeon).", "Our DFT code, r²SCAN+rVV10 relaxation (18 atoms, 32 k-points, 5 steps): 5 s on 16 vCPUs (AMD EPYC).", "Our DFT code, r²SCAN+rVV10 single point with band energies, 2 runs (18 atoms, 32 k-points): 10 s (bands at 31 k-points) and 15 s (bands at 34 k-points) on 16 vCPUs (Intel Xeon).", "Our DFT code, r²SCAN+rVV10 single point with band energies, 4 runs (18 atoms, 32 k-points, bands at 11 k-points): 25 to 29 s each on 4 vCPUs (Intel Xeon), summing to 1.8 min.", "Together these used 19 vCPU-minutes."]}}